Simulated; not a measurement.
{"formula": "Rb2PtCl6", "space_group": "Fm-3m", "property": "point defect", "of": {"defect": "Sr on Rb's site"}, "method": {"name": "r²SCAN+rVV10 supercell at one k-point, searched from several starting structures in PBEsol, corrected for its size, and set against HSE06's band edges", "program": "VASP 6.6.1, with our DFT code for the band edges and the permittivity, and pydefect 0.10.1 for the correction"}, "notes": ["Charges from +1 to −1 were calculated, in a supercell of 54 atoms whose images lie 12.0 Å apart. There, at one mean-value k-point, away from Γ, VASP relaxed ten defect structures with PBEsol, and then, with r²SCAN+rVV10, the best at each charge that the defect held. A relaxation stops, often at its first step in the second functional, once it is predicted to gain under 4 meV more in the first or 8 meV in the second, and that gain is counted. One that runs out of steps may have up to 50 meV left. The size correction (after Kumagai and Oba) uses a static permittivity of 5.4.", "Only the nearest neighbours are listed, so longer bonds may be left out. In such a compound of Pt, HSE06's gap may be too wide as well as too narrow, and the levels' depths err with it. The edges' error also passes into the formation energies of charged states, and of those with a shallow or localised carrier.", "The remaining notes are on the crystal's structure and ground state.", "In our tests on compounds of Rh, Ir, Pd, Pt or Au with oxygen or a halogen, the gap in r²SCAN+rVV10 was typically 30 to 50% narrower than HSE06's, which may itself be too wide.", "With spin–orbit coupling a gap in r²SCAN+rVV10 is usually too narrow, so it needn't be nearer the real one than the gap without."], "caution": "Some of these results are doubtful; see the notes after them.", "structure": {"cell": {"a": 9.824}, "sites": [["Rb", "8c", 0.25, 0.25, 0.25], ["Pt", "4a", 0, 0, 0], ["Cl", "24e", 0.2374, 0, 0]], "relaxed_in": "r²SCAN+rVV10", "starting_structure": "a measured one from the Crystallography Open Database"}, "values": {"host_band_gap_eV": 3.15, "stable_charges": [1, 0], "further_charges_may_be_stable": true, "transition_levels": [{"charges": "+1/0", "above_valence_band_eV": 2.1, "below_conduction_band_eV": 1.05, "kind": "electron localised at the defect"}], "formation_energy_with_fermi_level_at_valence_band_top_eV": {"+1": -1.3, "0": 0.8}, "formation_energy_with_fermi_level_in_mid_gap_eV": 0.28, "growth_for_these_energies": {"favours_the_defect": "most", "chemical_potentials_from_elements_at_0_K_eV": {"Sr": -6.48, "Rb": -3.4}, "in_equilibrium_with": ["Cl₂ gas at 1000 K and 1 bar", "elemental Pt", "solid RbSr₂Cl₅ from the Materials Project"]}, "unpaired_electrons": {"+1": 0, "0": 1}, "capture_of_a_carrier": {"charge_before": 0, "captures": "hole", "zero_phonon_line_eV": 2.1, "relaxation_energy_eV": 0.95, "mean_phonon_energy_meV": 25, "huang_rhys_factor": 38.5, "classical_barrier_to_nonradiative_capture_eV": 0.34, "emission_peak_if_radiative_eV": 1.14, "emission_width_at_300_K_eV": 0.54}}, "ground_state": {"method": "r²SCAN+rVV10", "program": "our DFT code", "energy_above_hull_meV_per_atom": 0, "magnetic_order": "none"}, "notes_on_the_results": {"notes": ["Aligned by the mean electrostatic potential, HSE06's valence-band top lies 0.74 eV below r²SCAN+rVV10's, and its conduction-band bottom 0.41 eV above r²SCAN+rVV10's, whose gap is 2.01 eV with the supercell's settings. These values leave out spin–orbit coupling, which narrows the ground state's gap by 0.14 eV. Unless it is said below, a deep level stays put while those edges move, so its depth changes by that edge's shift.", "At the level (+1/0) the electron is localised on a single Pt (one with 6 Cl neighbours). Its energy is taken from the orbital that it fills, in the distorted cell with that orbital empty, since r²SCAN would spread it out, and moves with the conduction-band bottom from r²SCAN to HSE06. It isn't known whether the defect can turn negative, since no starting structure put a second electron into the first one's distortion.", "At a charge of +1, it has 12 Cl at 3.30 to 3.35 Å, where Rb had 12 Cl at 3.48 Å. At a charge of 0 the defect has the localised electron. 49% of its orbital is on one Pt, with 36% in all on two Cl nearby. The Pt's 6 bonds to Cl, of 2.33 Å, lengthen by between 0.00 and 0.26 Å. Farther out, one Sr at 4.15 Å moves most, by 0.38 Å inwards.", "At a charge of 0 the defect can capture a hole from the valence-band top, which frees 2.10 eV. The atoms then move, by 5.0 amu^½ Å in mass-weighted distance, and give 0.95 eV to phonons, so the emission peaks at 1.14 eV. Of that relaxation, 0.22 eV is the correction for the cell's size, mostly for the ions' polarisation beyond it. The motion and its forces are only those within the cell. By the forces that set off that motion, the phonons' mean energy is 25 meV, and so the Huang–Rhys factor is 39. That makes the band 0.36 eV wide at half its height in the cold, and 0.54 eV at 300 K. The two states' parabolas cross 0.34 eV up, which is the classical barrier to capture without light. Any error in HSE06's gap passes into these energies. Stiff modes rule the phonons' mean energy, so the Huang–Rhys factor is a lower bound. The hole is taken from its band's edge, though by this method it first traps itself in this crystal, by perhaps 0.18 eV, which would lower the zero-phonon line by as much. In our tests in GaN, this method's emission peaks were 0.15 to 0.9 eV too low.", "At a charge of −1 the extra electrons spread widely from each of the search's usual starting structures that settled in PBEsol, whose conduction band lies too low. So four distorted starting structures were relaxed again at a k-point where that band lies 0.11 eV higher. None gave a settled structure with those electrons localised in the gap. A DX centre isn't ruled out.", "By this method an electron also traps itself in the perfect crystal, by 0.26 eV, so no more than the rest of its depth binds it to the defect.", "Cl₂ is taken as no richer than at 1000 K and 1 bar, and all else is at 0 K. With the Fermi level less than 1.30 eV above the valence-band top its energy is below zero, so it would form until it had pushed the Fermi level back."], "on_the_method": {"known_error": "Twenty donors' levels were 0.15 eV from measured ones on average, but the seven deeper than 0.1 eV were 0.4 off and the worst 1.4; formation energies were 0.5 eV off for Schottky and Frenkel pairs, nearly all in halides, and a like calculation of neutral oxygen vacancies was 0.8 eV off."}}, "run_times": {"this_property": ["Our DFT code, r²SCAN single point, 2 runs (9 atoms): 5 s (4×4×4 k-mesh) and 9 s (6×6×6 k-mesh) on 4 vCPUs (AMD EPYC).", "Our DFT code, r²SCAN single point with band energies, 2 runs (9 atoms, 4×4×4 k-mesh): 6 s (bands at 3 k-points) and 9 s (bands at 20 k-points) on 4 vCPUs (AMD EPYC).", "Our DFT code, HSE06 single point (9 atoms, 4×4×4 k-mesh): 18 s on 16 vCPUs (AMD EPYC).", "Our DFT code, r²SCAN single point with band energies (9 atoms, 5×5×5 k-mesh, bands at 4 k-points): 9 s on 4 vCPUs (AMD EPYC).", "Our DFT code, r²SCAN DFPT Γ-point phonons, permittivity and Born charges with their ground state (9 atoms, 4×4×4 k-mesh, further k-points of its own for the field's response): 18 s on 16 vCPUs (AMD EPYC).", "pydefect, finite-size charge corrections, 13 runs: 2 to 3 s each on 4 vCPUs, summing to 28 s.", "Its runs, timed or not, include those on the perfect crystal, and any on an element, but not those behind its hull of competing phases."]}}